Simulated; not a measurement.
{"formula": "Sr3ScCrO6", "space_group": "R-3c", "property": "shifts of the vibrations at Γ with pressure", "method": {"name": "harmonic modes at Γ, from force constants by displacements in r²SCAN+U, in cells with 2% less and more volume, with the shape and atoms relaxed, in the same magnetic order", "program": "The DFT code, with our own scripts for the modes and their slopes", "known_error": "We haven't tested a magnet's slopes against measurement, but in 14 insulators without moments, half of 62 measured slopes, all under 10 cm⁻¹ per GPa, were met within 0.4."}, "notes": ["A Grüneisen parameter is −d ln ν/d ln V, and a slope is that times the frequency over the bulk modulus, both at zero pressure and 0 K.", "In our tests, two codes' Grüneisen parameters differed by up to 0.15 for lines above 170 cm⁻¹, and mostly by up to 0.4 for those from 90 to 150, and none under 90 was compared. For a line near 90 cm⁻¹ that pressure softens fast, they were −5.9 and −4.4.", "Polar modes are taken at their transverse frequencies.", "The remaining notes are on the crystal's structure and ground state.", "In our tests on oxides, the gap in r²SCAN with a U missed measured ones by 0.5 eV on average, and was about as often too wide as too narrow.", "r²SCAN+U can choose the wrong magnetic order, or give one to a crystal that really has none."], "structure": {"cell": {"a": 9.696, "c": 10.926}, "sites": [["Sr", "18e", 0.3659, 0, 0.25], ["Sc", "6a", 0, 0, 0.25], ["Cr", "6b", 0, 0, 0], ["O", "36f", 0.0194, 0.1698, 0.3846]], "relaxed_in": "r²SCAN+U (U = 1 eV on Cr)", "starting_structure": "a calculated one from the Materials Cloud three-dimensional crystals database, as copied in the data set Massive Atomic Diversity"}, "values": {"highest_mode_slope_cm-1_per_GPa": 4.5, "highest_mode_gruneisen_parameter": 0.88, "least_gruneisen_parameter_of_modes_from_50_cm-1": 0.47, "modes": [{"frequency_cm-1": 117, "symmetry": "A2g", "allowed_in": "neither Raman nor infrared", "gruneisen_parameter": 2.0, "slope_cm-1_per_GPa": 1.9, "kinetic_energy_and_motion": "Sr 98%"}, {"frequency_cm-1": 123, "symmetry": "Eg", "allowed_in": "Raman", "gruneisen_parameter": 2.7, "slope_cm-1_per_GPa": 2.7, "kinetic_energy_and_motion": "Sr 95%"}, {"frequency_cm-1": 127, "symmetry": "A2u", "allowed_in": "infrared", "gruneisen_parameter": 2.8, "slope_cm-1_per_GPa": 2.9, "kinetic_energy_and_motion": "Sr 98%"}, {"frequency_cm-1": 129, "symmetry": "Eu", "allowed_in": "infrared", "gruneisen_parameter": 1.8, "slope_cm-1_per_GPa": 1.9, "kinetic_energy_and_motion": "Sr 99%"}, {"frequency_cm-1": 130, "symmetry": "A1g", "allowed_in": "Raman", "gruneisen_parameter": 2.1, "slope_cm-1_per_GPa": 2.2, "kinetic_energy_and_motion": "Sr 100%"}, {"frequency_cm-1": 149, "symmetry": "Eg", "allowed_in": "Raman", "gruneisen_parameter": 0.8, "slope_cm-1_per_GPa": 1.0, "kinetic_energy_and_motion": "Sr 87%"}, {"frequency_cm-1": 151, "symmetry": "A2u", "allowed_in": "infrared", "gruneisen_parameter": 2.5, "slope_cm-1_per_GPa": 3.0, "kinetic_energy_and_motion": "Sr 40%, Cr 22%, Sc 21%"}, {"frequency_cm-1": 162, "symmetry": "Eu", "allowed_in": "infrared", "gruneisen_parameter": 1.4, "slope_cm-1_per_GPa": 1.8, "kinetic_energy_and_motion": "Sr 78%"}, {"frequency_cm-1": 164, "symmetry": "A2g", "allowed_in": "neither Raman nor infrared", "gruneisen_parameter": 2.7, "slope_cm-1_per_GPa": 3.6, "kinetic_energy_and_motion": "Sr 92%"}, {"frequency_cm-1": 169, "symmetry": "Eg", "allowed_in": "Raman", "gruneisen_parameter": 2.3, "slope_cm-1_per_GPa": 3.2, "kinetic_energy_and_motion": "Sr 71%, Sc 15%"}, {"frequency_cm-1": 176, "symmetry": "A1u", "allowed_in": "neither Raman nor infrared", "gruneisen_parameter": 1.88, "slope_cm-1_per_GPa": 2.7, "kinetic_energy_and_motion": "Sr 96%"}, {"frequency_cm-1": 202, "symmetry": "Eu", "allowed_in": "infrared", "gruneisen_parameter": 2.91, "slope_cm-1_per_GPa": 4.8, "kinetic_energy_and_motion": "Sr 40%, O 38%"}, {"frequency_cm-1": 207, "symmetry": "Eu", "allowed_in": "infrared", "gruneisen_parameter": 2.02, "slope_cm-1_per_GPa": 3.5, "kinetic_energy_and_motion": "O 43%, Cr 40%, Sr 17%"}, {"frequency_cm-1": 213, "symmetry": "A2g", "allowed_in": "neither Raman nor infrared", "gruneisen_parameter": 2.49, "slope_cm-1_per_GPa": 4.4, "kinetic_energy_and_motion": "O 93%"}, {"frequency_cm-1": 216, "symmetry": "A1g", "allowed_in": "Raman", "gruneisen_parameter": 2.92, "slope_cm-1_per_GPa": 5.2, "kinetic_energy_and_motion": "O 100%"}, {"frequency_cm-1": 224, "symmetry": "Eg", "allowed_in": "Raman", "gruneisen_parameter": 1.69, "slope_cm-1_per_GPa": 3.1, "kinetic_energy_and_motion": "O 43%, Sr 40%, Sc 16%"}, {"frequency_cm-1": 234, "symmetry": "A2u", "allowed_in": "infrared", "gruneisen_parameter": 2.21, "slope_cm-1_per_GPa": 4.2, "kinetic_energy_and_motion": "O 98%"}, {"frequency_cm-1": 266, "symmetry": "A1u", "allowed_in": "neither Raman nor infrared", "gruneisen_parameter": 1.58, "slope_cm-1_per_GPa": 3.5, "kinetic_energy_and_motion": "O 98%"}, {"frequency_cm-1": 272, "symmetry": "Eu", "allowed_in": "infrared", "gruneisen_parameter": 0.86, "slope_cm-1_per_GPa": 1.9, "kinetic_energy_and_motion": "Sc 61%, Cr 33%"}, {"frequency_cm-1": 276, "symmetry": "Eg", "allowed_in": "Raman", "gruneisen_parameter": 1.95, "slope_cm-1_per_GPa": 4.4, "kinetic_energy_and_motion": "O 95%"}, {"frequency_cm-1": 306, "symmetry": "A2g", "allowed_in": "neither Raman nor infrared", "gruneisen_parameter": 0.92, "slope_cm-1_per_GPa": 2.3, "kinetic_energy_and_motion": "Sc 57%, O 40%"}, {"frequency_cm-1": 308, "symmetry": "A1u", "allowed_in": "neither Raman nor infrared", "gruneisen_parameter": 0.93, "slope_cm-1_per_GPa": 2.4, "kinetic_energy_and_motion": "Cr 66%, O 32%"}, {"frequency_cm-1": 330, "symmetry": "A2u", "allowed_in": "infrared", "gruneisen_parameter": 2.17, "slope_cm-1_per_GPa": 5.9, "kinetic_energy_and_motion": "O 55%, Sc 41%; stretches Sc–O"}, {"frequency_cm-1": 352, "symmetry": "Eu", "allowed_in": "infrared", "gruneisen_parameter": 1.57, "slope_cm-1_per_GPa": 4.5, "kinetic_energy_and_motion": "O 92%"}, {"frequency_cm-1": 356, "symmetry": "Eg", "allowed_in": "Raman", "gruneisen_parameter": 1.37, "slope_cm-1_per_GPa": 4.0, "kinetic_energy_and_motion": "O 52%, Sc 46%; stretches Sc–O"}, {"frequency_cm-1": 373, "symmetry": "Eu", "allowed_in": "infrared", "gruneisen_parameter": 0.9, "slope_cm-1_per_GPa": 2.8, "kinetic_energy_and_motion": "O 85%"}, {"frequency_cm-1": 379, "symmetry": "Eg", "allowed_in": "Raman", "gruneisen_parameter": 1.3, "slope_cm-1_per_GPa": 4.1, "kinetic_energy_and_motion": "O 97%"}, {"frequency_cm-1": 383, "symmetry": "Eu", "allowed_in": "infrared", "gruneisen_parameter": 0.9, "slope_cm-1_per_GPa": 2.8, "kinetic_energy_and_motion": "O 88%"}, {"frequency_cm-1": 408, "symmetry": "Eg", "allowed_in": "Raman", "gruneisen_parameter": 0.93, "slope_cm-1_per_GPa": 3.1, "kinetic_energy_and_motion": "O 99%"}, {"frequency_cm-1": 430, "symmetry": "A2g", "allowed_in": "neither Raman nor infrared", "gruneisen_parameter": 1.41, "slope_cm-1_per_GPa": 5.0, "kinetic_energy_and_motion": "O 65%, Sc 33%; stretches Sc–O"}, {"frequency_cm-1": 432, "symmetry": "Eu", "allowed_in": "infrared", "gruneisen_parameter": 1.01, "slope_cm-1_per_GPa": 3.6, "kinetic_energy_and_motion": "O 74%, Cr 15%"}, {"frequency_cm-1": 442, "symmetry": "A2u", "allowed_in": "infrared", "gruneisen_parameter": 0.47, "slope_cm-1_per_GPa": 1.7, "kinetic_energy_and_motion": "Cr 43%, O 38%, Sc 19%"}, {"frequency_cm-1": 477, "symmetry": "Eu", "allowed_in": "infrared", "gruneisen_parameter": 1.29, "slope_cm-1_per_GPa": 5.1, "kinetic_energy_and_motion": "O 70%, Cr 26%; stretches Cr–O"}, {"frequency_cm-1": 488, "symmetry": "Eg", "allowed_in": "Raman", "gruneisen_parameter": 1.26, "slope_cm-1_per_GPa": 5.1, "kinetic_energy_and_motion": "O 100%; stretches Cr–O"}, {"frequency_cm-1": 497, "symmetry": "A2u", "allowed_in": "infrared", "gruneisen_parameter": 1.43, "slope_cm-1_per_GPa": 5.8, "kinetic_energy_and_motion": "O 70%, Cr 21%; stretches Cr–O"}, {"frequency_cm-1": 510, "symmetry": "A1u", "allowed_in": "neither Raman nor infrared", "gruneisen_parameter": 1.1, "slope_cm-1_per_GPa": 4.6, "kinetic_energy_and_motion": "O 69%, Cr 31%; stretches Cr–O"}, {"frequency_cm-1": 512, "symmetry": "A1g", "allowed_in": "Raman", "gruneisen_parameter": 0.92, "slope_cm-1_per_GPa": 3.9, "kinetic_energy_and_motion": "O 100%; stretches Sc–O"}, {"frequency_cm-1": 530, "symmetry": "Eu", "allowed_in": "infrared", "gruneisen_parameter": 1.14, "slope_cm-1_per_GPa": 5.0, "kinetic_energy_and_motion": "O 80%, Cr 16%; stretches Cr–O"}, {"frequency_cm-1": 532, "symmetry": "Eg", "allowed_in": "Raman", "gruneisen_parameter": 1.02, "slope_cm-1_per_GPa": 4.5, "kinetic_energy_and_motion": "O 94%; stretches Cr–O"}, {"frequency_cm-1": 559, "symmetry": "A1u", "allowed_in": "neither Raman nor infrared", "gruneisen_parameter": 0.88, "slope_cm-1_per_GPa": 4.0, "kinetic_energy_and_motion": "O 99%; stretches Sc–O"}, {"frequency_cm-1": 600, "symmetry": "A2g", "allowed_in": "neither Raman nor infrared", "gruneisen_parameter": 0.84, "slope_cm-1_per_GPa": 4.2, "kinetic_energy_and_motion": "O 96%; stretches Cr–O"}, {"frequency_cm-1": 622, "symmetry": "A1g", "allowed_in": "Raman", "gruneisen_parameter": 0.88, "slope_cm-1_per_GPa": 4.5, "kinetic_energy_and_motion": "O 100%; stretches Cr–O"}], "bulk_modulus_GPa": 122, "percent_change_of_axes_for_1_percent_of_volume": {"a": 0.36, "c": 0.27}}, "ground_state": {"method": "r²SCAN+U", "program": "dft", "energy_above_hull_meV_per_atom": 0, "magnetic_order": "antiferromagnetic"}, "notes_on_the_results": {"notes": ["A separate calculation of its harmonic spectrum, by frozen waves, found no imaginary mode at its own wavevectors."]}, "run_times": {"this_property": ["r²SCAN+U relaxation in a fixed cell, 5 runs (22 atoms, 128 k-points, spin-polarised): from 20 s (2 steps) to 29 s (3 steps) on 16 vCPUs (AMD EPYC), summing to 1.9 min.", "r²SCAN+U finite-difference Γ-point phonons with their ground state, 3 runs (22 atoms, 54 k-points, spin-polarised): 5.3 to 5.6 min each on 16 vCPUs (AMD EPYC), summing to 16 min.", "Together these used 4.8 vCPU-hours."]}}